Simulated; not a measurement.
{"material": "amorphous Sb₅₉Te₄₁", "family": "infrared chalcogenide glasses", "design": {"base": "Te", "second": "Sb", "second_percent": 59, "third": null, "third_percent": 0, "fourth": null, "fourth_percent": 0}, "nominal_atomic_percent": {"Sb": 59.0, "Te": 41.0}, "method": "One cell of this glass, which learned potentials quenched from the melt and DFT then relaxed. One cell's values scatter about the glass's. The melts were cooled under a load, which was chosen to bring six trial glasses near their measured densities. So fast a quench leaves more disorder than a real glass has, and the composition may really crystallise or unmix. The cells were relaxed in r²SCAN+rVV10 at one k-point, without spin, first by VASP and then more tightly by our DFT code, which moved this cell's atoms by up to 0.05 Å. The density, the neighbours, the spectrum and HSE06's levels are our DFT code's, of the cells as it left them. The moduli, the formation energy and any dielectric constant are VASP's, of the cells as VASP had left them. A cell counts as relaxed if no force is over 0.15 eV/Å. A learned potential proposes how the ions follow a strain or a field, and directions in which it slides are pinned. That can leave one cell's modulus a fifth too high. The moduli are Voigt's averages, an upper bound. Neighbours are counted within 0.4 Å of the sum of their covalent radii but not across four-membered rings, and their means are over the atoms. The mean bond length averages each kind of bond's median. The formation energy is from the elements' crystals and molecules, whose runs had their own cutoff and k-meshes, with no correction. The electrons' responses are plain r²SCAN's. The spectrum is our DFT code's, of independent electrons on a 2×2×2 mesh, with the empty bands raised by HSE06's shift. Tauc's line is fitted where α is 100,000 to 400,000 per cm. The index is at 1550 nm, from that spectrum alone. The index leaves out the defects' absorption, below the Tauc gap or under 0.25 eV in r²SCAN. A nearly gapless cell's index can be a fifth from the others'. In plain r²SCAN this cell's gap is 0.33 eV at Γ, but 0.17 eV on the spectrum's mesh, so a gap at Γ overstates its band gap.", "check_against_measurements": {"summary": "Against measurements on chalcogenide films and glasses, this method's mean error, and its root-mean-square error in a change, were: density 3% low and 4% (32 cases, and 1 with no value); Young's modulus 14% low and 20% (32 cases); index 7% high and 11% (18 cases); dielectric constant κ 4% high and 24% (8 cases, and 2 with no value); Tauc gap 22% low and 29% (27 cases). Over amorphous materials of all sorts, they were 1% high and 2% for 50 bond lengths, and 1% high and 13% for 53 coordination numbers. Between like materials the Tauc gap did no better than predicting no change. There were too few cases to judge dielectric constant κ. No formation energy or thermal conductivity was compared. The check didn't have our DFT code's relaxation, spectra and levels, so the errors with those are untested.", "properties": {"density": {"bar": "met", "least_change_taken_as_resolved": "10%"}, "Young's modulus": {"bar": "missed, with an error in a change of 20%, against a bar of 13% and 44% for predicting no change", "least_change_taken_as_resolved": "22%"}, "refractive index": {"bar": "missed, with an error in a change of 11%, against a bar of 3.5% and 22% for predicting no change", "least_change_taken_as_resolved": "13%"}, "mean bond length": {"bar": "missed, with an error in a change of 2.7% among films, against a bar of 2% and 22% for predicting no change", "least_change_taken_as_resolved": "4%"}, "mean coordination number": {"bar": "missed, with an error in a change of 13% (15% among films), against a bar of 10% and 69% for predicting no change", "least_change_taken_as_resolved": "17%"}}, "failed": {"Tauc gap, between like materials": "an error in a change of 29%, against a bar of 9% and 24% for predicting no change"}}, "atoms_in_the_cell": {"Sb": 60, "Te": 42}, "density_g_per_cm3": 5.932, "youngs_modulus_gpa": null, "mean_coordination": 2.686, "mean_bond_length_angstrom": 2.886, "formation_energy_ev_per_atom": 0.054, "refractive_index": 5.396, "tauc_gap_ev": 0.393, "bulk_modulus_gpa": null, "shear_modulus_gpa": null, "hse06_gap_between_levels_at_gamma_ev": 0.507, "failures": ["It gave no response to a field. The electrons didn't reach self-consistency."], "structure_from_the_learned_potential": {"cubic_cell_side_angstrom": 14.95, "positions_angstrom": {"Sb": [[11.286, 7.463, 1.747], [7.273, 4.189, 10.615], [7.116, 3.095, 13.915], [14.916, 11.799, 13.422], [1.601, 3.363, 1.659], [4.283, 5.955, 8.073], [5.605, 0.053, 1.49], [13.53, 4.226, 12.648], [12.768, 13.092, 14.942], [1.337, 4.444, 5.623], [7.146, 13.566, 3.632], [9.056, 11.488, 0.202], [10.037, 6.264, 5.951], [1.72, 5.938, 9.314], [10.335, 8.59, 4.194], [13.159, 13.414, 10.902], [2.514, 9.25, 3.476], [6.755, 12.888, 10.445], [3.849, 7.753, 5.614], [10.696, 9.978, 10.914], [8.261, 0.596, 12.937], [10.838, 1.599, 14.806], [4.023, 1.015, 11.223], [1.187, 10.359, 0.79], [4.33, 7.917, 1.261], [12.915, 2.469, 5.964], [11.968, 10.806, 6.903], [0.502, 1.825, 4.674], [6.019, 6.232, 4.432], [1.794, 14.436, 2.797], [14.546, 7.845, 0.947], [13.296, 8.989, 13.537], [0.699, 11.201, 5.201], [8.11, 10.656, 7.865], [10.346, 4.001, 10.326], [7.185, 10.025, 10.578], [4.179, 13.067, 11.711], [7.128, 4.072, 7.69], [8.297, 8.845, 13.968], [10.452, 14.099, 6.745], [10.783, 1.215, 10.783], [1.089, 10.24, 10.774], [13.366, 10.757, 9.736], [12.861, 1.377, 12.779], [4.555, 11.237, 3.715], [13.07, 7.219, 9.538], [4.958, 7.261, 12.31], [0.709, 14.925, 11.026], [12.803, 2.204, 1.872], [11.567, 12.984, 3.364], [9.66, 11.779, 5.179], [0.051, 7.225, 7.34], [11.231, 4.643, 2.522], [4.116, 3.855, 6.024], [1.805, 14.008, 13.602], [7.364, 6.847, 6.935], [2.981, 4.305, 14.203], [1.379, 0.329, 6.979], [8.394, 6.797, 1.087], [7.935, 0.407, 7.405]], "Te": [[10.63, 12.562, 13.033], [7.039, 1.126, 4.872], [13.109, 9.017, 5.025], [13.985, 4.613, 0.524], [5.299, 10.011, 6.394], [6.121, 13.107, 7.647], [7.207, 8.511, 3.056], [11.614, 10.665, 1.327], [1.501, 9.56, 7.921], [6.665, 13.388, 13.856], [5.678, 5.569, 0.294], [8.838, 4.552, 4.015], [9.849, 3.283, 7.589], [2.112, 7.407, 14.353], [5.518, 9.716, 14.228], [3.946, 1.486, 7.595], [11.127, 1.055, 4.245], [12.835, 0.598, 8.887], [2.189, 12.876, 9.587], [4.406, 4.582, 10.836], [10.271, 8.57, 8.365], [3.571, 12.751, 1.219], [3.775, 1.709, 3.095], [0.959, 3.332, 8.531], [10.998, 7.569, 12.659], [14.737, 12.081, 2.549], [1.184, 3.283, 12.177], [6.823, 1.125, 10.515], [4.326, 1.662, 13.996], [0.226, 0.658, 0.443], [7.724, 6.896, 11.592], [9.937, 12.579, 9.213], [9.383, 14.164, 1.915], [4.567, 9.064, 10.067], [2.894, 13.125, 5.42], [10.023, 4.199, 13.922], [0.035, 7.483, 11.733], [13.159, 4.331, 9.329], [12.988, 5.041, 4.694], [13.761, 13.147, 6.248], [7.62, 2.306, 1.605], [2.159, 5.772, 3.074]]}}, "structure_relaxed_by_dft": {"cubic_cell_side_angstrom": 15.248, "positions_angstrom": {"Sb": [[11.361, 7.399, 1.735], [7.352, 4.407, 10.9], [7.264, 3.213, 14.136], [15.195, 12.093, 13.668], [1.659, 3.464, 1.514], [4.28, 5.915, 8.249], [5.815, 0.196, 1.521], [13.815, 4.198, 12.82], [12.994, 13.235, 15.194], [1.408, 4.239, 5.864], [7.289, 14.107, 3.705], [9.276, 11.818, 0.324], [10.232, 6.496, 5.988], [1.695, 5.859, 9.437], [10.682, 8.773, 4.169], [13.489, 13.661, 11.194], [2.724, 9.572, 3.51], [6.85, 13.144, 10.638], [3.749, 7.953, 5.709], [11.145, 10.124, 11.063], [8.258, 0.729, 12.926], [10.911, 1.795, 15.053], [4.031, 0.904, 11.483], [1.258, 10.742, 0.766], [3.941, 7.531, 1.484], [13.253, 2.471, 6.16], [12.25, 11.086, 6.955], [0.489, 1.699, 4.846], [6.09, 6.617, 4.55], [1.993, 14.751, 2.801], [14.95, 8.272, 0.804], [13.699, 9.135, 13.555], [0.752, 11.524, 5.232], [8.346, 10.822, 8.068], [10.506, 4.077, 10.556], [7.312, 10.335, 10.728], [4.301, 13.248, 12.014], [7.317, 4.292, 7.921], [8.571, 9.225, 14.357], [10.68, 14.408, 6.963], [10.956, 1.262, 10.985], [1.178, 10.375, 10.889], [13.775, 11.113, 9.867], [12.925, 1.455, 13.068], [4.771, 11.408, 3.983], [13.328, 7.201, 9.772], [5.204, 7.576, 12.681], [0.756, 15.112, 11.153], [12.984, 2.386, 1.742], [11.81, 13.463, 3.447], [10.027, 12.148, 5.292], [15.24, 7.191, 7.566], [11.364, 4.658, 2.742], [4.21, 3.758, 6.211], [1.734, 14.349, 13.837], [7.577, 7.057, 7.05], [3.028, 4.313, 14.259], [1.473, 0.258, 7.15], [8.482, 7.258, 1.242], [8.1, 0.318, 7.585]], "Te": [[10.815, 12.903, 13.408], [7.212, 1.238, 5.106], [13.343, 9.155, 5.17], [14.296, 4.614, 0.493], [5.139, 10.194, 6.653], [6.379, 13.282, 7.75], [7.321, 8.86, 3.323], [11.852, 11.02, 1.436], [1.539, 9.461, 8.154], [6.918, 13.719, 13.923], [5.482, 5.477, 0.254], [8.951, 4.762, 4.161], [9.976, 3.395, 7.847], [2.046, 7.606, 14.564], [5.796, 9.798, 14.452], [4.072, 1.356, 7.653], [11.356, 1.073, 4.577], [13.154, 0.638, 9.228], [2.306, 12.919, 9.836], [4.543, 4.678, 10.832], [10.525, 8.709, 8.655], [3.772, 13.036, 1.366], [3.931, 1.733, 3.057], [0.82, 3.359, 8.507], [11.396, 7.703, 12.831], [15.105, 12.371, 2.636], [1.035, 3.077, 12.213], [6.678, 1.238, 10.591], [4.404, 1.745, 14.178], [0.34, 0.702, 0.516], [7.914, 6.916, 12.161], [10.112, 12.688, 9.376], [9.574, 14.644, 2.105], [4.777, 9.249, 10.341], [2.898, 13.422, 5.567], [10.055, 4.313, 14.144], [0.112, 7.515, 11.832], [13.244, 4.341, 9.648], [13.294, 4.987, 4.747], [14.063, 13.348, 6.321], [7.752, 2.447, 1.55], [2.171, 5.904, 3.027]]}}, "structure_as_vasp_had_left_it": {"cubic_cell_side_angstrom": 15.25, "positions_angstrom": {"Sb": [[11.368, 7.397, 1.734], [7.353, 4.403, 10.918], [7.269, 3.225, 14.141], [15.219, 12.091, 13.652], [1.663, 3.43, 1.518], [4.287, 5.928, 8.253], [5.809, 0.182, 1.501], [13.815, 4.205, 12.828], [13.015, 13.239, 15.192], [1.401, 4.248, 5.872], [7.288, 14.081, 3.692], [9.275, 11.839, 0.308], [10.243, 6.489, 5.997], [1.693, 5.871, 9.444], [10.689, 8.778, 4.174], [13.494, 13.675, 11.181], [2.715, 9.56, 3.502], [6.865, 13.141, 10.658], [3.75, 7.954, 5.717], [11.137, 10.146, 11.062], [8.281, 0.733, 12.938], [10.914, 1.78, 15.057], [4.04, 0.912, 11.461], [1.272, 10.731, 0.762], [3.932, 7.514, 1.513], [13.247, 2.48, 6.175], [12.236, 11.086, 6.99], [0.479, 1.7, 4.848], [6.101, 6.625, 4.553], [1.979, 14.744, 2.81], [14.937, 8.269, 0.809], [13.698, 9.149, 13.553], [0.742, 11.518, 5.241], [8.315, 10.838, 8.044], [10.505, 4.097, 10.571], [7.314, 10.318, 10.719], [4.286, 13.247, 12.008], [7.31, 4.29, 7.93], [8.578, 9.236, 14.35], [10.685, 14.42, 6.947], [10.945, 1.269, 10.98], [1.19, 10.375, 10.888], [13.782, 11.114, 9.858], [12.929, 1.448, 13.06], [4.759, 11.423, 3.966], [13.321, 7.225, 9.776], [5.2, 7.577, 12.701], [0.769, 15.126, 11.138], [13.001, 2.361, 1.748], [11.816, 13.43, 3.438], [10.015, 12.134, 5.295], [15.234, 7.191, 7.556], [11.353, 4.644, 2.73], [4.213, 3.759, 6.217], [1.755, 14.359, 13.827], [7.581, 7.061, 7.065], [3.029, 4.311, 14.263], [1.456, 0.251, 7.158], [8.479, 7.275, 1.247], [8.098, 0.336, 7.575]], "Te": [[10.838, 12.908, 13.392], [7.176, 1.219, 5.086], [13.352, 9.16, 5.199], [14.291, 4.606, 0.506], [5.137, 10.209, 6.655], [6.381, 13.287, 7.758], [7.339, 8.883, 3.346], [11.854, 11.016, 1.432], [1.539, 9.466, 8.14], [6.932, 13.716, 13.931], [5.491, 5.477, 0.244], [8.942, 4.763, 4.165], [9.981, 3.405, 7.853], [2.046, 7.602, 14.578], [5.797, 9.82, 14.451], [4.063, 1.36, 7.677], [11.354, 1.062, 4.592], [13.153, 0.647, 9.213], [2.324, 12.921, 9.817], [4.537, 4.681, 10.843], [10.545, 8.724, 8.631], [3.767, 13.029, 1.35], [3.926, 1.734, 3.049], [0.816, 3.359, 8.521], [11.395, 7.702, 12.837], [15.108, 12.37, 2.631], [1.035, 3.071, 12.216], [6.705, 1.228, 10.588], [4.42, 1.743, 14.169], [0.32, 0.699, 0.518], [7.918, 6.917, 12.175], [10.099, 12.686, 9.383], [9.584, 14.645, 2.104], [4.76, 9.249, 10.349], [2.902, 13.424, 5.559], [10.07, 4.313, 14.154], [0.127, 7.526, 11.834], [13.25, 4.354, 9.654], [13.287, 4.991, 4.739], [14.074, 13.359, 6.325], [7.758, 2.435, 1.554], [2.164, 5.885, 3.049]]}}, "notes_on_the_results": {"why_null": "Values of youngs_modulus_gpa, bulk_modulus_gpa and shear_modulus_gpa that aren't known to be sound are left out."}, "run_times": ["melt and quench on a learned NEP in LAMMPS, and an anneal on PET-MAD-S 1.6, 6 runs (98 to 102 atoms): 1,273 to 1,365 s each on 4 vCPUs (AMD EPYC).", "r²SCAN+rVV10 relaxation in our DFT code, 4 runs (98 to 102 atoms): 73 to 157 s each on 8 vCPUs (Intel Xeon).", "r²SCAN optical spectrum and HSE06 levels in our DFT code, 4 runs (98 to 102 atoms): 117 to 228 s each on 16 vCPUs (AMD EPYC, Intel Xeon)."]}